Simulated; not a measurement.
{"material": "amorphous SiO₂/largely crystalline HfO₂ with an oxide layer of 50% Ge and 50% Nb", "family": "dipole layers between amorphous silica and largely crystalline hafnia", "design": {"dopant": "Nb", "codopant": "Ge", "share": 50}, "added_cations_1e14_per_cm2": {"Ge": 3.63, "Nb": 3.63}, "method": "Learned potentials made this structure. NEP89 quenched the two films, and PET-MAD relaxed them, and then, with every mass set to 25 u, melted the middle of the stack at 5000 K, held it at 3200 K for 4.5 ps, cooled it to 1400 K in 9 ps and then to 100 K, and relaxed it. r²SCAN at 500 eV (PAW, Γ point, dipole correction) then relaxed it for up to 12 steps, towards 0.12 eV/Å. Atoms tagged 0 stayed where the potentials put them, and those tagged 2 moved as one body. The undoped stacks' and crystalline oxides' values were calculated beforehand in the DFT code, with the same PAW files. A threshold shift is the vacuum step of a blank, which is the same stack with a layer of HfO₂, less this stack's.", "check_against_measurements": "This method missed its check: for six elements, differences between mean shifts were 0.32 V off, where 0.25 was allowed and predicting no change gives 0.44. That supports a large change's direction, and not its size. The other quantities are unchecked. No measured shift was compared for Ge. No measured shift was compared for Nb.", "limits": "There is no silicon channel, gate metal or fixed charge, and the layer was put at the interface by hand. The potentials have no explicit long-range electrostatics. PET-MAD's energies favour large dipoles more than r²SCAN's do, so it probably exaggerates differences between layers. The slab's free faces can set its gap. The melt's height is fixed by an assumed volume for each oxide, which the added thickness mostly repeats.", "note": "This is one small glass. Its step scatters from glass to glass by 0.6 to 1.2 V, depending on the layer, so only the mean of many is a prediction. A state's shares are as the DFT code divides it among the atoms, and another division would give other shares.", "zero_of_the_shifts": "The blank only adds HfO₂ to HfO₂, which should shift nothing, yet its vacuum step lies 0.26 ± 0.05 V from that of the stack with no layer, for an unknown cause. So the zero of these shifts is unsure by about that much, and those from the blank were mostly more negative than the measured ones. This layer's mean shift is negative from the blank and positive from the stack with no layer, so the calculation doesn't show which way it moves a threshold.", "threshold_shift_of_all_cells_V": {"mean": -0.135, "standard_error": 0.064, "cells": 125, "mean_from_the_stack_with_no_layer": 0.124}, "left_out_of_the_mean_because": "the gap was under 0.2 eV", "r2SCAN": {"vacuum_step_hafnia_less_silica_eV": -3.777, "slab_gap_eV": 0.039, "highest_filled_state_shares": {"Si": 0.04, "O": 0.96, "Hf": 0.0, "Ge": 0.0, "Nb": 0.0}, "lowest_empty_state_shares": {"Si": 0.01, "O": 0.33, "Hf": 0.07, "Ge": 0.0, "Nb": 0.6}, "threshold_shift_V": 2.151, "largest_force_left_eV_per_angstrom": 0.119, "dopants": {"Ge": {"effective_coordination_number": 3.98, "oxygen_bond_angstrom": 1.762, "share_of_its_oxygens_on_Si": 0.6, "share_of_its_oxygens_on_Hf": 0.27}, "Nb": {"effective_coordination_number": 4.16, "oxygen_bond_angstrom": 1.901, "share_of_its_oxygens_on_Si": 0.35, "share_of_its_oxygens_on_Hf": 0.53}}, "Si_O_Si_bridges": 37, "oxygens_on_one_Si": 22, "O_O_bonds": 0}, "structure_from_the_learned_potentials": {"cell_angstrom": [10.5, 10.5, 30.0], "elements": "Si Si O O Si O O Si O Si Si Si O O O O Si Si O O O O Si O O O O O Si O Si O O O O O Si O Si O Si O O O O O O O O O Si O Si Si Si Si O Si O O O O O Si Si O O O O O O Si O O O O O O Hf O O O O O Hf O O Hf O Hf O O Hf O O O Hf Hf O Hf Hf O O Hf O O O O Hf Hf O Hf Hf Hf O O O O Hf O O O O O O O Hf O Hf Hf O O Hf O O O O Hf Hf Hf O Hf O O Ge O O Nb O O O Nb O O Nb O O O O Ge O O O O Ge Ge Nb O O O", "tags": "10011110111001011101001010100101101010011100011111101000111000010011101011221221211222222111112112122221121222212121111222111111212221212121112211111111111111111111111111", "positions_angstrom": [[6.574, 5.829, 17.622], [10.06, 7.42, 6.549], [2.42, 7.739, 7.688], [5.363, 9.001, 11.956], [8.675, 4.29, 15.155], [0.318, 3.41, 9.506], [6.652, 6.072, 10.736], [6.4, 3.985, 7.096], [6.589, 0.716, 11.233], [2.567, 0.053, 12.22], [5.662, 4.038, 14.098], [7.18, 6.887, 6.243], [9.618, 8.591, 7.601], [2.808, 8.932, 12.35], [2.889, 2.609, 8.612], [0.531, 9.121, 9.612], [0.533, 3.862, 13.3], [9.647, 3.121, 10.564], [6.654, 5.325, 6.153], [8.702, 6.282, 12.498], [2.307, 5.9, 5.892], [6.117, 7.909, 5.512], [6.471, 8.546, 16.65], [0.992, 3.598, 7.086], [4.248, 4.347, 10.213], [8.722, 7.001, 5.684], [9.054, 7.076, 10.0], [6.251, 1.048, 8.66], [8.091, 9.01, 7.966], [8.671, 1.834, 10.176], [3.432, 8.661, 8.538], [1.764, 0.467, 10.89], [0.564, 2.066, 18.553], [0.709, 1.144, 8.533], [6.378, 4.343, 17.064], [4.889, 4.062, 7.665], [8.255, 5.946, 10.894], [2.571, 5.163, 8.366], [4.986, 8.916, 6.138], [4.511, 5.2, 14.4], [1.423, 10.462, 9.373], [0.784, 7.024, 11.323], [0.806, 8.001, 5.645], [0.138, 6.085, 7.31], [6.625, 2.439, 6.515], [6.048, 0.428, 13.771], [9.721, 8.725, 11.946], [6.255, 6.934, 16.498], [9.739, 3.545, 14.216], [8.734, 4.426, 10.755], [4.038, 8.118, 11.596], [2.778, 10.134, 8.531], [10.254, 8.076, 10.542], [1.266, 2.675, 8.421], [3.678, 4.028, 8.732], [6.469, 0.862, 7.035], [5.13, 2.798, 14.968], [5.534, 0.096, 12.263], [5.964, 2.685, 19.216], [7.447, 4.266, 8.295], [7.717, 10.283, 6.979], [4.834, 8.659, 7.744], [3.55, 8.438, 5.451], [7.414, 0.769, 9.836], [1.484, 5.181, 7.141], [7.299, 7.582, 7.729], [4.035, 0.756, 12.171], [8.009, 9.767, 9.442], [7.228, 4.231, 14.508], [5.354, 0.035, 6.11], [3.699, 8.137, 10.025], [2.321, 7.546, 6.073], [7.366, 7.467, 20.843], [5.607, 6.06, 18.862], [3.592, 4.338, 24.498], [6.037, 7.832, 24.546], [10.46, 5.48, 18.967], [6.357, 6.081, 22.734], [7.474, 0.833, 23.013], [1.263, 1.95, 16.277], [3.636, 6.077, 22.537], [8.13, 6.0, 18.228], [2.237, 7.932, 20.999], [8.891, 9.58, 22.537], [7.474, 4.332, 23.02], [8.845, 7.833, 24.494], [3.591, 0.833, 24.489], [2.226, 7.83, 23.015], [6.032, 0.828, 24.538], [1.428, 6.223, 20.233], [4.388, 4.289, 20.641], [1.243, 9.81, 19.229], [10.216, 9.49, 20.538], [1.014, 5.131, 16.318], [8.839, 0.835, 24.49], [2.524, 1.082, 20.807], [2.311, 8.149, 17.295], [10.139, 6.08, 24.123], [2.424, 6.746, 18.656], [2.226, 4.332, 23.02], [4.89, 9.578, 24.117], [6.356, 2.583, 22.731], [1.111, 9.581, 22.735], [5.328, 6.01, 20.752], [10.29, 0.903, 21.063], [6.036, 4.328, 24.549], [9.0, 5.851, 15.495], [8.884, 2.586, 22.537], [4.888, 6.079, 24.125], [2.222, 0.832, 23.018], [3.635, 2.588, 22.539], [8.728, 5.949, 20.238], [7.477, 7.83, 23.019], [4.218, 2.288, 20.383], [1.106, 6.08, 22.728], [8.619, 9.505, 19.53], [0.129, 3.095, 11.943], [5.008, 0.298, 20.339], [0.466, 2.612, 20.538], [8.843, 4.338, 24.495], [3.638, 9.578, 22.533], [1.105, 2.581, 22.728], [6.306, 8.982, 18.197], [3.554, 0.962, 15.706], [1.692, 4.286, 20.896], [7.15, 4.611, 20.859], [2.088, 0.724, 17.835], [7.409, 0.951, 20.88], [10.138, 9.58, 24.124], [3.408, 9.506, 20.284], [0.787, 7.828, 24.545], [0.782, 0.832, 24.547], [4.888, 2.581, 24.124], [8.461, 1.986, 18.514], [0.786, 4.328, 24.545], [2.876, 6.998, 15.762], [3.595, 7.831, 24.488], [9.867, 9.301, 16.053], [10.136, 2.581, 24.122], [6.633, 9.382, 20.036], [1.979, 3.324, 14.048], [5.078, 2.863, 17.126], [6.362, 9.579, 22.726], [8.885, 6.083, 22.537], [9.77, 2.107, 17.251], [0.907, 5.459, 13.467], [10.215, 7.332, 20.602], [10.09, 5.861, 17.115], [3.47, 4.196, 16.601], [9.168, 3.689, 16.662], [5.308, 9.233, 15.738], [10.29, 7.155, 12.981], [9.34, 3.761, 20.28], [5.651, 4.02, 12.478], [7.662, 2.595, 20.025], [3.455, 9.585, 18.189], [4.891, 8.12, 20.517], [6.065, 1.189, 16.736], [1.372, 9.805, 16.52], [2.169, 1.681, 14.819], [4.238, 6.568, 12.01], [1.744, 0.592, 13.533], [0.136, 7.678, 17.186], [3.546, 2.094, 18.445], [5.212, 5.261, 11.317], [5.316, 0.46, 15.354], [2.836, 5.206, 15.279], [10.437, 8.311, 14.442], [7.98, 8.843, 16.161], [9.444, 0.73, 16.288]]}, "structure_after_r2SCAN": {"cell_angstrom": [10.5, 10.5, 30.0], "elements": "Si Si O O Si O O Si O Si Si Si O O O O Si Si O O O O Si O O O O O Si O Si O O O O O Si O Si O Si O O O O O O O O O Si O Si Si Si Si O Si O O O O O Si Si O O O O O O Si O O O O O O Hf O O O O O Hf O O Hf O Hf O O Hf O O O Hf Hf O Hf Hf O O Hf O O O O Hf Hf O Hf Hf Hf O O O O Hf O O O O O O O Hf O Hf Hf O O Hf O O O O Hf Hf Hf O Hf O O Ge O O Nb O O O Nb O O Nb O O O O Ge O O O O Ge Ge Nb O O O", "tags": "10011110111001011101001010100101101010011100011111101000111000010011101011221221211222222111112112122221121222212121111222111111212221212121112211111111111111111111111111", "positions_angstrom": [[5.965, 5.605, 17.638], [10.06, 7.42, 6.549], [2.42, 7.739, 7.688], [5.312, 8.922, 11.981], [8.272, 4.016, 15.177], [0.321, 3.366, 9.547], [6.573, 6.01, 10.772], [6.4, 3.985, 7.096], [6.534, 0.64, 11.242], [2.505, -0.04, 12.195], [5.271, 3.79, 14.1], [7.18, 6.887, 6.243], [9.618, 8.591, 7.601], [2.734, 8.84, 12.316], [2.889, 2.609, 8.612], [0.542, 9.064, 9.605], [0.255, 3.704, 13.347], [9.576, 3.054, 10.514], [6.654, 5.325, 6.153], [8.639, 6.175, 12.41], [2.307, 5.9, 5.892], [6.117, 7.909, 5.512], [5.963, 8.351, 16.679], [0.992, 3.598, 7.086], [4.178, 4.311, 10.234], [8.722, 7.001, 5.684], [9.006, 7.024, 9.945], [6.251, 1.048, 8.66], [8.091, 9.01, 7.966], [8.627, 1.758, 10.168], [3.432, 8.661, 8.538], [1.724, 0.426, 10.874], [-0.06, 1.782, 18.52], [0.709, 1.144, 8.533], [5.754, 4.121, 17.076], [4.889, 4.062, 7.665], [8.18, 5.866, 10.774], [2.571, 5.163, 8.366], [4.986, 8.916, 6.138], [4.133, 4.953, 14.449], [1.402, 10.436, 9.35], [0.723, 6.881, 11.277], [0.806, 8.001, 5.645], [0.138, 6.085, 7.31], [6.625, 2.439, 6.515], [5.958, 0.319, 13.802], [9.715, 8.625, 11.903], [5.671, 6.748, 16.545], [9.43, 3.443, 14.236], [8.676, 4.36, 10.696], [3.991, 8.051, 11.59], [2.778, 10.134, 8.531], [10.254, 7.978, 10.483], [1.266, 2.675, 8.421], [3.678, 4.028, 8.732], [6.469, 0.862, 7.035], [4.659, 2.505, 14.87], [5.479, 0.015, 12.27], [5.347, 2.431, 19.304], [7.447, 4.266, 8.295], [7.717, 10.283, 6.979], [4.834, 8.659, 7.744], [3.55, 8.438, 5.451], [7.368, 0.72, 9.84], [1.484, 5.181, 7.141], [7.299, 7.582, 7.729], [3.972, 0.662, 12.191], [7.977, 9.726, 9.453], [6.825, 3.836, 14.594], [5.354, 0.035, 6.11], [3.694, 8.097, 10.013], [2.321, 7.546, 6.073], [6.607, 7.17, 20.883], [4.96, 5.802, 18.867], [2.801, 4.066, 24.548], [5.247, 7.56, 24.596], [9.831, 5.184, 19.033], [5.566, 5.808, 22.783], [6.683, 0.56, 23.063], [0.882, 1.602, 16.222], [2.846, 5.805, 22.587], [7.493, 5.752, 18.295], [1.444, 7.707, 21.06], [8.1, 9.308, 22.586], [6.684, 4.059, 23.069], [8.054, 7.561, 24.544], [2.8, 0.561, 24.538], [1.435, 7.557, 23.065], [5.242, 0.556, 24.588], [0.758, 5.939, 20.277], [3.723, 4.04, 20.692], [0.572, 9.588, 19.291], [9.563, 9.21, 20.585], [0.564, 4.976, 16.381], [8.048, 0.562, 24.54], [1.736, 0.949, 20.814], [1.767, 7.817, 17.31], [9.348, 5.808, 24.172], [1.833, 6.483, 18.768], [1.435, 4.06, 23.07], [4.1, 9.306, 24.167], [5.565, 2.31, 22.781], [0.32, 9.309, 22.785], [4.658, 5.773, 20.744], [9.523, 0.65, 21.088], [5.246, 4.055, 24.599], [8.468, 5.575, 15.597], [8.094, 2.314, 22.587], [4.097, 5.807, 24.175], [1.432, 0.56, 23.068], [2.845, 2.316, 22.589], [8.062, 5.64, 20.265], [6.686, 7.558, 23.069], [3.543, 2.042, 20.417], [0.316, 5.808, 22.778], [7.932, 9.197, 19.639], [-0.078, 2.973, 11.972], [4.249, 0.033, 20.426], [-0.107, 2.262, 20.525], [8.052, 4.066, 24.545], [2.848, 9.306, 22.583], [0.315, 2.309, 22.778], [5.66, 8.784, 18.223], [3.261, 0.758, 15.795], [1.004, 4.008, 20.96], [6.485, 4.327, 20.921], [1.502, 0.459, 17.806], [6.667, 0.636, 20.95], [9.347, 9.308, 24.174], [2.689, 9.21, 20.304], [-0.003, 7.556, 24.595], [-0.009, 0.56, 24.597], [4.097, 2.309, 24.174], [7.793, 1.66, 18.604], [-0.005, 4.056, 24.595], [2.468, 6.762, 15.799], [2.804, 7.559, 24.537], [9.385, 9.019, 16.068], [9.346, 2.309, 24.172], [5.949, 9.118, 20.073], [1.647, 3.113, 14.118], [4.518, 2.59, 17.162], [5.571, 9.307, 22.775], [8.094, 5.81, 22.587], [9.052, 1.798, 17.362], [0.741, 5.28, 13.56], [9.504, 7.039, 20.649], [9.59, 5.602, 17.155], [2.943, 3.854, 16.536], [8.672, 3.387, 16.691], [4.975, 9.145, 15.677], [10.185, 7.043, 12.913], [8.704, 3.441, 20.328], [5.43, 3.931, 12.503], [7.032, 2.299, 20.144], [2.825, 9.29, 18.255], [4.146, 7.838, 20.548], [5.736, 1.093, 16.738], [0.876, 9.488, 16.541], [1.911, 1.467, 14.85], [4.171, 6.512, 12.039], [1.636, 0.425, 13.499], [-0.395, 7.441, 17.272], [2.953, 1.83, 18.48], [5.13, 5.207, 11.336], [5.045, 0.388, 15.3], [2.411, 4.972, 15.228], [10.006, 8.076, 14.476], [7.525, 8.539, 16.328], [8.952, 0.455, 16.334]]}, "run_times": ["melt and quench of 2 cells with the learned potential PET-MAD, 64 runs (170 atoms): 2,487 to 5,472 s each on 4 vCPUs (AMD EPYC, Intel Xeon).", "r²SCAN relaxation, 128 runs (170 atoms): 121 to 1,749 s each on 16 vCPUs (AMD EPYC, Intel Xeon).", "HSE06 single point, 4 runs (170 atoms): 461 to 986 s each on 16 vCPUs (AMD EPYC, Intel Xeon)."]}